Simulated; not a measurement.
{"formula": "InHf4N2S", "space_group": "P-6m2", "property": "orbital make-up of the electronic states", "method": {"name": "r²SCAN, with Löwdin's projections of the states", "program": "our DFT code", "known_error": "In our tests on 61 crystals, our DFT code and VASP agreed within 0.05 eV on a centre and 1 point on a share nine times in ten, but another choice of orbitals often changes a share by 10 to 60% of itself, and typically moves a centre by 0.1 eV, or by 0.3 for an early metal's d and 0.7 for a metal's p."}, "notes": ["Our DFT code projects the states on free atoms' orbitals, made orthogonal by Löwdin's method, and our own script averages over energy, so counts and shares are approximate.", "A shell's centre is the mean energy of the middle 80% of its filled states, over all its element's atoms, and its marks are the means around their 10% and 90% points. Its count includes its share of the bonds, so a formally empty shell has one too.", "What a shell has below the lowest energy that is counted, as in the 2s bands of N, O and F, is left out, so its count can be short.", "Energies are from the Fermi level, and states are counted down to −12 eV, or −17 for In 5s. A shell may have gaps between its marks, so its centre is a mean and needn't be a level. Weight in a distant band can pull a mark far out, and the centre too.", "Densities of states are of both spins, and are converged to about 5%, except beside narrow peaks and in dips. Those at the Fermi level are averaged over about 0.1 eV, so beside a steep edge they take in its tail.", "The rest of the states lies in shells that aren't named, such as most elements' outer s, or in no orbital, as between the atoms. Most metals' empty p shells aren't projected on, so their neighbours' counts and shares take in part of that weight.", "These states are calculated without spin–orbit coupling, which would split Hf 5d and In 5p."], "values": {"filled_shells": {"In 5s": {"electrons_per_atom": 1.1, "centre_eV": -6.12, "lower_mark_eV": -8.9, "upper_mark_eV": -2.9}, "In 5p": {"electrons_per_atom": 2.2, "centre_eV": -3.23, "lower_mark_eV": -7.3, "upper_mark_eV": -1.3}, "Hf 5d": {"electrons_per_atom": 2.7, "centre_eV": -3.69, "lower_mark_eV": -7.3, "upper_mark_eV": -0.6}, "N 2p": {"electrons_per_atom": 4.0, "centre_eV": -6.22, "lower_mark_eV": -7.6, "upper_mark_eV": -5.0}, "S 3p": {"electrons_per_atom": 4.5, "centre_eV": -6.16, "lower_mark_eV": -8.2, "upper_mark_eV": -4.0}}, "states_at_the_fermi_level_per_eV_per_atom": 0.3, "mean_states_per_eV_per_atom_in_ranges_from_the_fermi_level": {"−1.5 to 0 eV": 0.25, "−0.3 to 0 eV": 0.29, "0 to 0.3 eV": 0.41, "0 to 1.5 eV": 0.5}, "shares_at_the_fermi_level_percent": {"Hf 5d": 79, "In 5p": 7, "N 2p": 6, "S 3p": 2, "In 5s": 1, "the rest": 6}, "states_at_the_fermi_level_per_eV_per_atom_of_its_element": {"In 5s": 0.018, "In 5p": 0.16, "Hf 5d": 0.48, "N 2p": 0.068, "S 3p": 0.042}}, "structure": {"cell": {"a": 3.285, "c": 13.296}, "sites": [["In", "1a", 0, 0, 0], ["Hf", "2g", 0, 0, 0.3647], ["Hf", "2h", "1/3", "2/3", 0.182], ["N", "2i", "2/3", "1/3", 0.2709], ["S", "1d", "1/3", "2/3", 0.5]], "relaxed_in": "r²SCAN", "starting_structure": "a calculated one from the Open Quantum Materials Database"}, "ground_state": {"method": "r²SCAN", "program": "our DFT code", "energy_above_hull_meV_per_atom": 77, "magnetic_order": "none"}, "notes_on_the_results": {"notes": ["Within 1.5 eV of the Fermi level the density of states, per eV and atom and averaged over about 0.1 eV, is highest (0.68) at +0.95 eV. Within 1.5 eV of the Fermi level it is lowest (0.14) at −0.80 eV."]}, "run_times": {"this_property": ["Our DFT code, r²SCAN single point with density of states (8 atoms, 432 k-points, 2,645-point k-mesh for the density of states): 45 s on 4 vCPUs (AMD EPYC)."]}}